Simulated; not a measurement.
{"formula": "RbMnCrF6", "space_group": "P312", "property": "relaxed structure and formation energy", "method": {"name": "r²SCAN+U (U = 1.7 eV on Mn and 1 eV on Cr)", "program": "dft", "known_error": "On oxides and halides with a U in our tests, it missed measured formation enthalpies by 0.03 eV per atom and volumes by 1% on average. Its competing phases and elements may have used any of our builds. Put on one zero, their energies agreed within 0.13 meV per atom in nine of ten, but about one magnetic run in fifty ended in another state."}, "notes": ["A learned potential took the relaxation's first steps, and DFT finished it. No distortion of lower symmetry was looked for, except any that an order of spins or orbitals brings, so the crystal may be unstable against one.", "The hull is built from a list of measured and predicted phases of these elements, in the same method. Most of those were relaxed by a learned potential and then loosely by DFT, which in a few left the potential's cell as it was.", "The energies of the metals with a U, and of O₂, F₂ and Cl₂, each have a shift that is fitted to measured formation enthalpies.", "In our tests on fluorides of Cr and Co, the method favoured the metal's higher valence by about 0.2 eV per metal atom, which bears on the energy above the hull.", "The formation energy is relative to bcc Rb, Mn's fitted energy, Cr's fitted energy and F₂'s fitted energy.", "In our tests on five chlorides and bromides, the gap in r²SCAN with a U was up to 1.5 eV too narrow. We have tested no fluoride, whose gap may be several eV too narrow.", "r²SCAN+U can choose the wrong magnetic order, or give one to a crystal that really has none."], "caution": "Some of these results are doubtful; see the notes after them.", "structure": {"cell": {"a": 5.441, "c": 5.998}, "sites": [["Rb", "1a", 0, 0, 0], ["Mn", "1d", "1/3", "2/3", 0.5], ["Cr", "1f", "2/3", "1/3", 0.5], ["F", "6l", 0.3894, 0.0281, 0.6797]], "relaxed_in": "r²SCAN+U (U = 1.7 eV on Mn and 1 eV on Cr)", "before_relaxation": {"source": "a calculated one from the Alexandria database", "space_group": "P312", "cell": {"a": 5.538, "c": 6.028}, "sites": [["Rb", "1a", 0, 0, 0], ["Mn", "1d", "1/3", "2/3", 0.5], ["Cr", "1f", "2/3", "1/3", 0.5], ["F", "6l", 0.3902, 0.0261, 0.6819]]}}, "values": {"formation_energy_eV_per_atom": -3.048, "energy_above_hull_meV_per_atom": 8, "band_gap_eV": 3.63, "gap_is_direct": false, "least_direct_gap_eV": 3.64, "density_g_per_cm3": 3.31, "volume_Å3_per_atom": 17.09, "magnetic_order": "ferromagnetic", "kind_of_order_is_decided_in_this_method": false, "net_moment_μB_per_formula_unit": 8.0, "dimensions_of_bonding": 3, "is_polar": false, "nearest_neighbours_Å": {"Cr–F": 1.92, "Mn–F": 2.13, "Rb–F": 2.81}, "neighbours": {"Rb": "6 F at 2.81 Å [RbF₆ octahedron, angles 78 to 105°]", "Mn": "6 F at 2.13 Å [MnF₆ octahedron, angles 74 to 97°]", "Cr": "6 F at 1.92 Å [CrF₆ octahedron, angles 83 to 94°]", "F": "1 Cr at 1.92 Å, 1 Mn at 2.13 Å (Cr–F–Mn 102°) and 1 Rb at 2.81 Å"}, "shortest_distances_of_other_pairs_Å": {"Mn–Cr": 3.14}, "lowest_mixture_of_other_formulas": [{"formula": "MnF2", "space_group": "P4_2/mnm", "share_of_atoms": 0.333, "formation_energy_eV_per_atom": -2.953, "structure_is_from": "the Materials Project"}, {"formula": "Rb2Cr5F17", "space_group": "Cmcm", "share_of_atoms": 0.333, "formation_energy_eV_per_atom": -3.085}, {"formula": "Rb2CrF5", "space_group": "Pnma", "share_of_atoms": 0.333, "formation_energy_eV_per_atom": -3.13, "structure_is_from": "the Materials Project"}], "energy_above_that_mixture_meV_per_atom": 8}, "measured": ["Measured on RbMnCrF6 (cubic, Fd-3m): density 3.76 g/cm³ (pycnometry).", "Measured on RbMnCrF6 (cubic, Fd-3m): density 3.768 g/cm³ (X-ray density)."], "notes_on_the_results": {"notes": ["Through its 6 F, Mn shares edges with 3 Cr. Through its 6 F, Cr shares edges with 3 Mn. That count leaves out Rb.", "Another structure of this formula, one from our own calculations in space group Imma, lies 8 meV per atom below the crystal. That structure has a formation energy of −3.057 eV per atom and 15.9 Å³ per atom, and is listed with 18 atoms in its primitive cell. On its own mesh of k-points, that structure's gap is 2.5 eV in r²SCAN+U (a full calculation may find another magnetic order, and a gap that differs by about 1 eV).", "The relaxed crystal is itself among the listed phases, one from Alexandria.", "The magnetic order is undecided, since the lowest states are too close to rank with confidence.", "Occupations of the d shells' natural orbitals, out of 1 for each spin, with U = 1 eV on Cr and 1.7 eV on Mn: Mn, majority 1.00 × 3, 0.99 × 2 and minority 0.07 × 2, 0.02 × 3; Cr, majority 0.97 × 3, 0.24 × 2 and minority 0.19 × 2, 0.09 × 2, 0.08.", "The band gap is indirect, from a point near k = (0.34, 0.33, 0.03) to a point near k = (0.66, −0.32, 0.31). Both edges of the gap belong to the majority spin. The least direct gap within one spin lies at a point near k = (0.66, −0.31, 0.13). Here k is in the reciprocal axes of the conventional cell."]}, "run_times": {"relaxation_and_ground_state": ["The learned potential PET-OMat, first guess at the structure, which DFT may not use (9 atoms): 11 s on 4 vCPUs (AMD EPYC).", "r²SCAN+U single point, 11 runs (spin-polarised): from 8 s (9 atoms, 4×4×4 k-mesh, light settings) to 26 s (9 atoms, 392 k-points) on 4 vCPUs, summing to 2.9 min.", "r²SCAN+U single point, 2 runs (spin-polarised): 11 s (36 atoms, 16 k-points, light settings) and 22 s (18 atoms, 196 k-points) on 16 vCPUs.", "r²SCAN+U relaxation (9 atoms, 81 k-points, spin-polarised, 6 steps): 20 s on 4 vCPUs (AMD EPYC).", "r²SCAN+U single point with band energies, 2 runs (9 atoms, 392 k-points, spin-polarised): 12 s (bands at 56 k-points) and 14 s (bands at 70 k-points) on 16 vCPUs (AMD EPYC).", "r²SCAN+U single point with band energies (9 atoms, 392 k-points, bands at 21 k-points, spin-polarised): 40 s on 4 vCPUs (Intel Xeon).", "Together these used 32 vCPU-minutes."]}}